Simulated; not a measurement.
{"formula": "KSrMnO4", "space_group": "P2_12_12_1", "property": "orbital make-up of the electronic states", "method": {"name": "r²SCAN+U (U = 1.7 eV on Mn), with Löwdin's projections of the states", "program": "our DFT code", "known_error": "In our tests on eleven compounds of Cr to Ni, VASP's U, which acts on other orbitals than our DFT code's, gave the d states 1 to 9 points more of the valence edge, in one made the lowest empty state another band's, and moved the d states' centre up by up to 0.4 eV and the anion's p down by up to 0.6 in the five where those were compared, while another choice of orbitals often changes a share by 10 to 60% of itself."}, "notes": ["Our DFT code projects the states on free atoms' orbitals, made orthogonal by Löwdin's method, and our own script averages over energy, so counts and shares are approximate.", "A shell's centre is the mean energy of the middle 80% of its filled states, over all its element's atoms, and its marks are the means around their 10% and 90% points. Its count includes its share of the bonds, so a formally empty shell has one too.", "What a shell has below the lowest energy that is counted, as in the 2s bands of N, O and F, is left out, so its count can be short.", "Energies are from the valence-band top, and states are counted down to −12 eV, or −17 for K 3p. A shell may have gaps between its marks, so its centre is a mean and needn't be a level. Weight in a distant band can pull a mark far out, and the centre too.", "The U lowers the filled states of the shell that it acts on and raises the empty ones, so these figures depend on its size.", "The shares of the highest filled and the lowest empty state are means over any states that are degenerate with them. Those within 0.3 eV can differ, since a flatter band nearby can outweigh that state.", "The rest of the states lies in shells that aren't named, such as most elements' outer s, or in no orbital, as between the atoms. Most metals' empty p shells aren't projected on, so their neighbours' counts and shares take in part of that weight.", "The empty d shell of Sr is projected on for the shares, and not for the counts.", "The d shell of Sr is wide enough to take in part of the neighbours' states, so its weight in the filled states can be too high.", "The remaining notes are on the crystal's structure and ground state.", "In our tests on oxides, the gap in r²SCAN with a U missed measured ones by 0.5 eV on average, and was about as often too wide as too narrow.", "r²SCAN+U can choose the wrong magnetic order, or give one to a crystal that really has none."], "caution": "The crystal's structure or ground state is in some doubt; see the notes after the results.", "values": {"filled_shells": {"K 3p": {"electrons_per_atom": 6.0, "centre_eV": -12.56, "lower_mark_eV": -12.6, "upper_mark_eV": -12.5}, "Mn 3d": {"electrons_per_atom": 4.8, "centre_eV": -4.42, "lower_mark_eV": -5.7, "upper_mark_eV": -0.9}, "O 2p": {"electrons_per_atom": 5.0, "centre_eV": -2.95, "lower_mark_eV": -4.7, "upper_mark_eV": -1.2}}, "shares_within_0.3_eV_of_the_valence_band_top_percent": {"O 2p": 63, "Mn 3d": 32, "Sr 4d": 2, "the rest": 3}, "shares_within_0.3_eV_of_the_conduction_band_bottom_percent": {"Mn 3d": 51, "O 2p": 39, "Sr 4d": 3, "the rest": 7}, "shares_of_the_highest_filled_state_percent": {"O 2p": 67, "Mn 3d": 31, "the rest": 2}, "shares_of_the_lowest_empty_state_percent": {"Mn 3d": 53, "O 2p": 35, "Sr 4d": 4, "the rest": 8}, "other_spins_edge_below_the_valence_band_top_eV": 1.15, "other_spins_edge_above_the_conduction_band_bottom_eV": 0.85, "top_and_bottom_have_opposite_spins": false}, "structure": {"cell": {"a": 5.767, "b": 7.433, "c": 9.867}, "sites": [["K", "4a", 0.0132, 0.0934, 0.0793], ["Sr", "4a", 0.0203, 0.2512, 0.6965], ["Mn", "4a", 0.0147, 0.5244, 0.0836], ["O", "4a", 0.0074, 0.4335, 0.9261], ["O", "4a", 0.0687, 0.7455, 0.0657], ["O", "4a", 0.2353, 0.9823, 0.3328], ["O", "4a", 0.245, 0.4432, 0.1702]], "relaxed_in": "r²SCAN+U (U = 1.7 eV on Mn)", "starting_structure": "a calculated one from the Open Quantum Materials Database"}, "ground_state": {"method": "r²SCAN+U", "program": "our DFT code", "energy_above_hull_meV_per_atom": 0, "magnetic_order": "ferromagnetic", "kind_of_order_is_decided_in_this_method": false}, "notes_on_the_results": {"notes": ["The highest energy at which K 3p holds most of the states is −12.47 eV, and the next band begins 6.60 eV above that.", "The remaining notes are on the crystal's structure and ground state.", "The magnetic order is undecided, since the lowest states are too close to rank with confidence.", "The gap depends on the order: in r²SCAN+U and on the same k-points, another state, with opposed spins and no net moment, has a gap that is 0.16 eV wider.", "The electrons with a U may settle in several states, and this is the lowest that a search found in this cell."]}, "run_times": {"this_property": ["Our DFT code, r²SCAN+U single point with density of states, 2 runs (28 atoms, 60 k-points, 480-point k-mesh for the density of states, spin-polarised): 5.5 to 7.7 min each on 16 vCPUs (Intel Xeon).", "Of these, the runs added for the analysis of the shells (methods run: r²SCAN+U) used 89 vCPU-minutes.", "Of these, the runs added for the analysis of the band edges (methods run: r²SCAN+U) used 2.0 vCPU-hours.", "A calculation may also rest on runs that weren't added for it."]}}